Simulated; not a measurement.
{"formula": "RbCuMn2Cl8", "space_group": "P-3", "property": "relaxed structure and formation energy", "method": {"name": "r²SCAN+U+rVV10 (U = 1.7 eV on Mn)", "program": "dft", "known_error": "On oxides and halides with a U in our tests, it missed measured formation enthalpies by 0.03 eV per atom and volumes by 2% on average. Its competing phases and elements may have used any of our builds. Put on one zero, their energies agreed within 0.13 meV per atom in nine of ten, but about one magnetic run in fifty ended in another state."}, "notes": ["A learned potential took the relaxation's first steps, and DFT finished it. No distortion of lower symmetry was looked for, except any that an order of spins or orbitals brings, so the crystal may be unstable against one.", "The hull is built from a list of measured and predicted phases of these elements, in the same method. Most of those were relaxed by a learned potential and then loosely by DFT, which in a few left the potential's cell as it was.", "The energies of the metals with a U, and of O₂, F₂ and Cl₂, each have a shift that is fitted to measured formation enthalpies.", "A label such as Cl1 counts that element's sites, in the structure's order.", "The formation energy is relative to bcc Rb, fcc Cu, Mn's fitted energy and Cl₂'s fitted energy.", "Our list of phases has no other structure of this formula, so none was compared.", "r²SCAN binds monovalent Cu in halides too weakly against divalent Cu and the metal, by 0.3 to 0.5 eV for each Cu atom in our tests against measurement. So it makes the real CuCl, CuBr and CuI unstable, and halides with less Cu too stable.", "r²SCAN+U+rVV10 can choose the wrong magnetic order, or give one to a crystal that really has none."], "caution": "Some of these results are doubtful; see the notes after them.", "structure": {"cell": {"a": 6.241, "c": 8.665}, "sites": [["Rb", "1a", 0, 0, 0], ["Cu", "1b", 0, 0, 0.5], ["Mn", "2d", "1/3", "2/3", 0.2727], ["Cl", "2d", "1/3", "2/3", 0.0091], ["Cl", "6g", -0.0243, 0.2936, 0.34]], "relaxed_in": "r²SCAN+U+rVV10 (U = 1.7 eV on Mn)", "before_relaxation": {"source": "a calculated one from the Alexandria database", "space_group": "P-3", "cell": {"a": 6.535, "c": 9.07}, "sites": [["Rb", "1a", 0, 0, 0], ["Cu", "1b", 0, 0, 0.5], ["Mn", "2d", "1/3", "2/3", 0.2733], ["Cl", "2d", "1/3", "2/3", 0.0276], ["Cl", "6g", 0.0223, 0.3103, 0.34]]}}, "values": {"formation_energy_eV_per_atom": -1.333, "energy_above_hull_meV_per_atom": 89, "band_gap_eV": 0.23, "gap_is_direct": false, "least_direct_gap_eV": 0.34, "density_g_per_cm3": 3.08, "volume_Å3_per_atom": 24.36, "magnetic_order": "ferrimagnetic", "kind_of_order_is_decided_in_this_method": true, "net_moment_μB_per_formula_unit": 8.0, "dimensions_of_bonding": 3, "is_polar": false, "nearest_neighbours_Å": {"Mn–Cl": 2.28, "Cu–Cl": 2.36, "Rb–Cl": 3.51}, "neighbours": {"Rb": "12 Cl (6 at 3.51 and 6 at 3.60 Å) [RbCl₁₂ cuboctahedron]", "Cu": "6 Cl at 2.36 Å [CuCl₆ octahedron]", "Mn": "4 Cl (1 at 2.28 and 3 at 2.36 Å) [MnCl₄ tetrahedron, angles 104 to 114°]", "Cl1": "1 Mn at 2.28 Å and 3 Rb at 3.60 Å", "Cl2": "1 Mn at 2.36 Å, 1 Cu at 2.36 Å (Mn–Cl–Cu 121°) and 1 Rb at 3.51 Å"}, "lowest_mixture_of_other_formulas": [{"formula": "MnCl2", "space_group": "R-3m", "share_of_atoms": 0.375, "formation_energy_eV_per_atom": -1.635, "structure_is_from": "the Materials Project"}, {"formula": "Rb2MnCl6", "space_group": "Fm-3m", "share_of_atoms": 0.375, "formation_energy_eV_per_atom": -1.671, "structure_is_from": "the Materials Project"}, {"formula": "CuCl2", "space_group": "C2/m", "share_of_atoms": 0.25, "formation_energy_eV_per_atom": -0.73, "structure_is_from": "the Materials Project"}], "energy_above_that_mixture_meV_per_atom": 89}, "notes_on_the_results": {"notes": ["Through its 6 Cl, Cu shares corners with 6 Mn. Through its 4 Cl, Mn shares corners with 3 Cu. That count leaves out Rb.", "Occupations of the d shells' natural orbitals, out of 1 for each spin, with U = 1.7 eV on Mn: Mn, majority 1.00 × 2, 0.98 × 2, 0.95 and minority 0.10, 0.08 × 2, 0.04 × 2.", "The electrons with a U may settle in several states, and this is the lowest that a search found in this cell.", "The band gap is indirect, from a point near k = (0.67, −0.33, 0.4) to a point near k = (0.13, 0.3, 0.38). Both edges of the gap belong to the majority spin. The least direct gap within one spin lies at a point near k = (0.18, 0.31, 0.37). Here k is in the reciprocal axes of the conventional cell.", "The crystal has moments on Cu, which has no U, and in our tests on such compounds so narrow a gap in r²SCAN+U+rVV10 was typically a seventh of HSE06's."]}, "run_times": {"relaxation_and_ground_state": ["The learned potential PET-OMat, first guess at the structure, which DFT may not use (12 atoms): 8 s on 4 vCPUs (AMD EPYC).", "r²SCAN+U+rVV10 single point (12 atoms, 24 k-points, spin-polarised): 58 s on 4 vCPUs (Intel Xeon).", "r²SCAN+U+rVV10 single point (12 atoms, 81 k-points, spin-polarised, light settings): 13 s on 16 vCPUs (Intel Xeon).", "r²SCAN+U+rVV10 search for the lowest filling of the orbitals, 2 runs (12 atoms, spin-polarised, light settings): 28 s (12 k-points) and 47 s (9 k-points) on 4 vCPUs (Intel Xeon).", "r²SCAN+U+rVV10 single point, 3 runs (12 atoms, spin-polarised): from 15 s (18 k-points, light settings) to 25 s (24 k-points) on 4 vCPUs (Intel Xeon), summing to 57 s.", "r²SCAN+U+rVV10 single point, 19 runs (spin-polarised): from 7 s (12 atoms, 81 k-points, light settings) to 60 s (24 atoms, 48 k-points, light settings) on 16 vCPUs (Intel Xeon), summing to 7.6 min.", "r²SCAN+U+rVV10 relaxation (12 atoms, 72 k-points, spin-polarised, 7 steps): 21 s on 16 vCPUs (Intel Xeon).", "r²SCAN+U+rVV10 single point with band energies, 3 runs (12 atoms, 144 k-points, spin-polarised): from 15 s (bands at 30 k-points) to 30 s (bands at 91 k-points) on 16 vCPUs (Intel Xeon), summing to 65 s.", "Together these used 2.7 vCPU-hours."]}}